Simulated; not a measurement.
{"material": "amorphous Mo₅₉Ta₄₁", "nominal_atomic_percent": {"Mo": 59.0, "Ta": 41.0}, "how_its_cells_were_made": "The learned potential PET-MAD-S 1.6 cooled 6 melts of about 100 atoms (starting temperature 2500 to 2800 K) at 22 to 180 K/ps, with its pressure corrected to DFT's, to 45% of their starting temperature, and then to 300 K in a few ps. VASP, in r²SCAN at one k-point, without spin, then relaxed each glass's atoms and volume at 0 K. So fast a quench leaves more disorder than a real glass has, and the composition may really crystallise or unmix.", "cell": "Number 2 of 5. One cell's values scatter about the glass's.", "atoms_in_the_cell": {"Mo": 60, "Ta": 42}, "structure": {"method": "A learned potential's quench, relaxed in r²SCAN by VASP.", "cubic_cell_side_angstrom": 12.039, "positions_angstrom": {"Mo": [[9.15, 9.29, 5.3], [0.95, 7.46, 8.2], [10.51, 6.37, 8.87], [3.88, 2.04, 9.91], [1.49, 10.35, 6.66], [6.87, 2.17, 4.59], [10.58, 9.09, 9.69], [5.73, 7.35, 2.86], [1.05, 5.85, 0.4], [4.59, 9.43, 1.64], [11.69, 11.41, 8.75], [2.91, 0.76, 5.46], [3.63, 5.91, 7.87], [6.4, 9.91, 8.73], [11.02, 1.44, 11.05], [8.57, 7.87, 7.72], [8.55, 2.86, 9.64], [8.25, 5.53, 10.1], [5.38, 11.83, 4.63], [11.03, 1.21, 3.49], [3.51, 4.47, 11.02], [5.4, 0.92, 11.46], [6.28, 9.27, 6.28], [0.24, 2.4, 9.05], [1.56, 0.6, 10.67], [6.71, 4.87, 3.55], [2.12, 8.58, 0.2], [4.79, 7.36, 5.37], [3.87, 6.83, 0.8], [6.03, 7.0, 8.09], [0.06, 7.52, 10.89], [7.6, 2.71, 7.21], [4.63, 11.23, 7.04], [7.54, 11.93, 6.29], [6.18, 10.57, 11.3], [8.41, 0.14, 3.52], [0.6, 4.97, 6.84], [9.85, 9.16, 0.25], [0.81, 0.58, 1.39], [1.44, 3.09, 11.64], [6.62, 2.5, 1.83], [8.08, 5.32, 7.55], [2.48, 4.4, 1.89], [6.89, 7.82, 0.66], [4.05, 11.29, 9.48], [3.22, 12.02, 2.85], [8.85, 10.43, 7.95], [10.11, 0.47, 1.07], [7.84, 0.94, 0.14], [2.51, 7.64, 2.94], [1.56, 9.95, 2.2], [9.05, 2.89, 2.79], [8.62, 4.51, 5.17], [7.73, 5.33, 1.21], [4.61, 8.76, 10.63], [9.15, 3.38, 0.17], [2.84, 7.1, 10.12], [10.2, 5.4, 2.61], [11.29, 3.76, 4.64], [1.25, 5.16, 9.59]], "Ta": [[1.94, 7.22, 5.75], [4.45, 2.63, 3.7], [11.7, 7.88, 1.77], [9.06, 11.32, 10.55], [3.23, 11.14, 0.07], [11.19, 8.92, 7.13], [5.54, 4.58, 6.02], [6.74, 0.71, 9.08], [3.63, 2.07, 0.94], [7.89, 10.38, 1.27], [7.84, 8.28, 10.33], [12.01, 10.64, 11.81], [5.6, 6.14, 10.74], [1.51, 2.28, 3.34], [3.66, 8.75, 7.68], [2.8, 3.38, 8.05], [2.45, 3.76, 5.4], [0.27, 1.72, 6.29], [6.42, 3.4, 11.29], [5.69, 11.94, 1.97], [10.4, 3.88, 7.64], [9.44, 1.94, 5.47], [11.1, 4.34, 10.68], [10.62, 11.38, 5.8], [10.63, 6.48, 5.71], [4.94, 1.82, 6.8], [8.9, 7.7, 2.82], [5.1, 4.68, 1.37], [0.93, 11.56, 4.24], [9.76, 1.0, 8.16], [7.54, 6.99, 5.3], [0.74, 5.65, 3.64], [1.63, 9.82, 9.59], [2.22, 0.54, 8.03], [3.45, 9.7, 4.67], [3.83, 5.54, 3.84], [10.42, 10.38, 2.89], [5.7, 3.94, 8.76], [0.09, 8.81, 4.46], [6.94, 9.71, 3.74], [9.83, 6.46, 12.03], [11.57, 3.4, 1.51]]}}, "density": {"method": "The volume that VASP's r²SCAN gave after the learned potential's quench.", "known_error": "Against 31 measured amorphous metals it was 3% high on average, and its root-mean-square error in a change was 9%.", "g_per_cm3": 12.7}, "resistivity": {"method": "Calculated by the Kubo–Greenwood formula, in r²SCAN without spin, by our plane-wave PAW DFT code, at 500 eV on a shifted 3×3×3 mesh. The formula's delta function is broadened to a half-width of 0.1 eV at 1/e of its height. The conductivity is averaged over the axes. The structure is VASP's relaxed one, with no thermal motion, so the temperature enters only by the Fermi function. Spin–orbit coupling, localisation beyond the cell, and a real sample's impurities, voids and surfaces are left out.", "known_error": "It narrowly missed our bar on 93 measured amorphous metals with under 40% of Mn, Fe and Co. It was about 10% low on average, and the root-mean-square error of the logarithm was 26% (32% among films), against 53% for one constant. By a split made afterwards, the 71 that are based on transition metals give 21% against 28%, with 83% of clearly different pairs in the right order, where our bar is 85%. All ten that measure over 300 µΩ cm came out at 0.4 to 0.7 of that. Only one of the 93 held nitrogen, and none was a boride or phosphide of an early transition metal.", "at_300_k_microohm_cm": 120.0, "at_other_broadenings_microohm_cm": {"0.05 eV": 121.0, "0.2 eV": 117.0, "0.4 eV": 114.0}, "notes_on_the_results": {"cautions": ["Among the checked alloys that were calculated at 100 to 200 µΩ cm, one constant did as well as this method (22%), so a small difference from another such alloy may not be real."]}}, "density_of_states": {"method": "Our sums over the same levels, in r²SCAN without spin, by our plane-wave PAW DFT code, each broadened by exp(−x²/s²) with s = 0.15 eV, and counting both spins.", "known_error": "It wasn't checked against measurements. A measured Sommerfeld coefficient is larger than the bare one, by the electrons' coupling to vibrations and spins.", "at_the_fermi_level_per_ev_and_atom": 0.81}, "run_times": ["r²SCAN ground state and Kubo–Greenwood sums in our DFT code (102 atoms): 390 s on 16 vCPUs (AMD EPYC)."]}